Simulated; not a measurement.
{"formula": "Ti8Al3", "space_group": "C2/m", "property": "orbital make-up of the electronic states", "method": {"name": "r²SCAN, with Löwdin's projections of the states", "program": "our DFT code", "known_error": "In our tests on 61 crystals, our DFT code and VASP agreed within 0.05 eV on a centre and 1 point on a share nine times in ten, but another choice of orbitals often changes a share by 10 to 60% of itself, and typically moves a centre by 0.1 eV, or by 0.3 for an early metal's d and 0.7 for a metal's p."}, "notes": ["Our DFT code projects the states on free atoms' orbitals, made orthogonal by Löwdin's method, and our own script averages over energy, so counts and shares are approximate.", "A shell's centre is the mean energy of the middle 80% of its filled states, over all its element's atoms, and its marks are the means around their 10% and 90% points. Its count includes its share of the bonds, so a formally empty shell has one too.", "Energies are from the Fermi level, and states are counted down to −17 eV. A shell may have gaps between its marks, so its centre is a mean and needn't be a level. Weight in a distant band can pull a mark far out, and the centre too.", "Densities of states are of both spins, and are converged to about 5%, except beside narrow peaks and in dips. Those at the Fermi level are averaged over about 0.1 eV, so beside a steep edge they take in its tail.", "The rest of the states lies in shells that aren't named, such as most elements' outer s, or in no orbital, as between the atoms. Most metals' empty p shells aren't projected on, so their neighbours' counts and shares take in part of that weight."], "caution": "The crystal's structure or ground state is in some doubt; see the notes after the results.", "values": {"filled_shells": {"Ti 3d": {"electrons_per_atom": 2.9, "centre_eV": -1.25, "lower_mark_eV": -3.1, "upper_mark_eV": -0.3}, "Al 3p": {"electrons_per_atom": 2.6, "centre_eV": -2.5, "lower_mark_eV": -4.7, "upper_mark_eV": -0.9}}, "states_at_the_fermi_level_per_eV_per_atom": 0.68, "mean_states_per_eV_per_atom_in_ranges_from_the_fermi_level": {"−1.5 to 0 eV": 1.16, "−0.3 to 0 eV": 0.83, "0 to 0.3 eV": 0.73, "0 to 1.5 eV": 1.03}, "shares_at_the_fermi_level_percent": {"Ti 3d": 81, "Al 3p": 10, "the rest": 9}, "states_at_the_fermi_level_per_eV_per_atom_of_its_element": {"Ti 3d": 0.76, "Al 3p": 0.25}}, "structure": {"cell": {"a": 9.422, "b": 3.902, "c": 10.308, "beta": 103.64}, "sites": [["Ti", "4i", 0.1871, 0, 0.2712], ["Ti", "4i", 0.272, 0, 0.9107], ["Ti", "4i", 0.3617, 0, 0.5466], ["Ti", "4i", 0.457, 0, 0.1834], ["Al", "2a", 0, 0, 0], ["Al", "4i", 0.0903, 0, 0.6348]], "relaxed_in": "r²SCAN", "starting_structure": "a calculated one from the Alexandria database"}, "ground_state": {"method": "r²SCAN", "program": "our DFT code", "energy_above_hull_meV_per_atom": 34, "magnetic_order": "antiferromagnetic"}, "notes_on_the_results": {"notes": ["Within 1.5 eV of the Fermi level the density of states, per eV and atom and averaged over about 0.1 eV, is highest (1.46) at −1.20 eV. It stays above half of that from −1.93 to −0.08 eV, which reaches beyond those 1.5 eV. Within 1.5 eV of the Fermi level it is lowest (0.68) at the Fermi level.", "The remaining notes are on the crystal's structure and ground state.", "DFT often gives a metal weak moments that the real one lacks, so this one's may not be real.", "In its magnetic order, a distortion strains the crystal by up to 0.3% and shifts atoms by up to 0.01 Å, which is averaged out in the structure that is given."]}, "run_times": {"this_property": ["Our DFT code, r²SCAN single point with density of states (22 atoms, 140 k-points, 980-point k-mesh for the density of states, spin-polarised): 3.6 min on 16 vCPUs (AMD EPYC)."]}}